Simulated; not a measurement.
{"formula": "Mn7Pd9", "space_group": "I4/mmm", "property": "dilute substitutional solute", "of": {"solute": "Si"}, "method": {"name": "r²SCAN supercell, relaxed in a fixed cell and corrected for its strain", "program": "dft", "known_error": "In pure non-magnetic metals, plain r²SCAN missed 22 measured heats of solution by 0.13 eV on average and up to 0.5, 32 changes of volume by 0.6 Å³ and up to 3.8, with transition metals' the worst, and 18 bindings with a vacancy by 0.07 eV and up to 0.2, and all three heats at saturation were 0.3 to 0.7 eV too high; no compound was checked; no magnet was checked in this functional."}, "notes": ["An element's sites are numbered in the order in which the structure lists them.", "The remaining notes are on the crystal's structure and ground state.", "r²SCAN can give a metal moments that are too large, or that the real one lacks, and can choose the wrong order.", "r²SCAN's large moments on Mn made several metals' volumes over 5% too large in our tests."], "structure": {"cell": {"a": 8.037, "c": 7.321}, "sites": [["Mn", "2a", 0, 0, 0], ["Mn", "4c", 0, 0.5, 0], ["Mn", "8h", 0.2589, 0.2589, 0], ["Pd", "2b", 0, 0, 0.5], ["Pd", "16n", 0, 0.2518, 0.2399]], "relaxed_in": "r²SCAN", "starting_structure": "a calculated one from the Materials Cloud three-dimensional crystals database, as copied in the data set Massive Atomic Diversity"}, "values": {"replaces": "Mn", "site": ["Mn", "2a", 0, 0, 0], "heat_of_solution_from_its_element_eV": -1.39, "chemical_potential_of_the_replaced_atom_for_that_heat_from_its_element_eV": -0.88, "heat_of_solution_at_saturation_eV": 0.13, "change_of_volume_Å3_per_solute_atom": -3.5}, "ground_state": {"method": "r²SCAN", "program": "dft", "energy_above_hull_meV_per_atom": 0, "magnetic_order": "ferrimagnetic"}, "notes_on_the_results": {"notes": ["One atom of Si took the place of one of Mn or Pd in a ferrimagnetic supercell of 64 atoms that repeats every 10.9 Å, and the atoms were relaxed in the fixed cell. Each of five unlike sites was calculated.", "Its heat of solution on Mn1 is −1.39 eV, counted from Si (space group Fd-3m), so dissolving it gives off heat. That is for the growth of the host that favours the solute most, with a chemical potential, counted from the element at 0 K, of −0.88 eV for Mn, in equilibrium with solid MnPd₂ from the Materials Project. The heat would be −1.13 eV on Mn2, −0.95 eV on Mn3, −0.76 eV on Pd1 and 0.28 eV on Pd2, in the growth that favours each. So those differences needn't be site preferences. The Si prefers the site of Mn1 to that of Pd1 by 0.73 eV where the host is grown poorest in Mn, and the site of Mn1 to that of Pd1 by 0.48 eV where it is poorest in Pd. At saturation the heat on Mn1 is 0.13 eV, with chemical potentials, counted from the elements at 0 K, of −1.37 eV for Si and −0.74 eV for Mn, in equilibrium with solid MnPd from the Materials Project and solid Pd₃Si from the Materials Project. The higher the heat at saturation, the less dissolves.", "With the Si on Mn1, relaxing moves the nearest atoms: 8 Pd by 0.11 Å inwards; 4 Mn by 0.09 Å outwards. The Si stays on the site, and as nearest neighbours has 8 Pd at 2.57 Å and 4 Mn at 3.03 Å. By the cell's stress and the host's bulk modulus, each atom of Si would shrink the crystal by 3.5 Å³, or 24% of a mean atom's volume. The Si has next to no moment. It changes the crystal's net moment by +5.36 μB.", "On Mn2 the Si would change the volume by −3.5 Å³, and has 8 Pd at 2.55 to 2.71 Å and 4 Mn at 2.92 Å. On Mn3 it would change the volume by −3.6 Å³, and has 9 Pd at 2.62 to 2.72 Å and 3 Mn at 2.92 to 3.10 Å. On Pd1 it would change the volume by −4.7 Å³, and has 8 Pd at 2.63 Å and 4 Mn at 2.91 Å. On Pd2 it would change the volume by −2.9 Å³, and has 5 Pd at 2.50 to 2.74 Å and 7 Mn at 2.70 to 2.84 Å.", "No site between the atoms was calculated. Each cell was relaxed again after the Si had been pushed 0.3 Å off its place, so that no symmetry could hold it. That gained no more than 0.02 eV. A lower form may still have been missed. Zero-point motion and the entropy of vibrations are left out."]}, "run_times": {"this_property": ["Choice of a supercell: 1 s on 16 vCPUs (AMD EPYC).", "r²SCAN single point (16 atoms, 576 k-points, spin-polarised): 16 s on 16 vCPUs (AMD EPYC).", "r²SCAN single point, 7 runs (spin-polarised): from 26 s (16 atoms, 576 k-points) to 6.5 min (64 atoms, 144 k-points) on 16 vCPUs (AMD EPYC), summing to 20 min.", "r²SCAN relaxation in a fixed cell, 15 runs (64 atoms, 16 k-points, spin-polarised): from 39 s (4 steps) to 2.9 min (5 steps) on 16 vCPUs (AMD EPYC), summing to 26 min.", "Together these used 12 vCPU-hours.", "Its runs, timed or not, include those on the perfect crystal, but not any shared ones behind its elements' energies and its competing phases."]}}